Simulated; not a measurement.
{"fragment": "Ni(iPr-amd)", "formula": "NiC8H17N2", "abbreviations": {"iPr-amd": "N,N'-diisopropylacetamidinate, C8H17N2"}, "face": "δ-Ni₂Si(100)", "about": "Part of a network of reactions for the thermal atomic layer deposition of Ni2Si on itself. The slab was cut from the crystal at rev-vdW-DF2's lattice (a = 5.016, b = 3.715, c = 7.040 Å), and is 6.9 Å thick, with its lowest 44% of atoms held and Ni outermost. In rev-vdW-DF2 it had the lowest surface energy, by only 1 to 3%, of 57 endings of 9 low-index faces that aren't polar, each in its smallest cell, at chemical potentials midway between those of the film's equilibria with its two neighbouring solids. In rev-vdW-DF2's tests of this slab with Cl, CO and an adatom, a finer k-mesh than the energies' moved an energy of adsorption by up to 0.007 eV (0.5%), a wider cell (where the site was the same) by 0.009 eV (0.7%), and more held layers by 0.07 eV (5.0%), where the percentages are of those energies' mean size. The film is taken to be this form of the crystal, though it may grow in another, or be amorphous.", "method": "Plane-wave PAW DFT. rev-vdW-DF2 made the structures and vibrations, from starts that learned potentials proposed, and r²SCAN+rVV10, optB88-vdW and RPBE are single points on those structures. optB88-vdW is close kin to rev-vdW-DF2, so their agreement shows little, and RPBE has no dispersion, so it binds large fragments too weakly. A star marks what is adsorbed. Each fragment is alone in its cell on a clean face, where a film that grows is crowded and rough. Energies are electronic, with no zero-point energy unless they say so. The slab is Ni72Si36, with its lowest 48 atoms held, in a cell of 1.57 nm² by 25 Å, with a dipole correction. Its k-mesh is 2×2 shifted for structures and 2×2 shifted for energies, which are extrapolated from a Gaussian smearing of 0.2 eV. Each energy had a search for lower electronic states. rev-vdW-DF2's also tested for a magnet, and the other methods have spin only where it found one. Free molecules and solids were relaxed in rev-vdW-DF2 too, in cells and meshes of their own, and each method has one cutoff for them and the slab. Atoms count as bonded within 1.22 times the sum of their covalent radii plus 0.1 Å, and hollows of different stacking aren't told apart. Wavenumbers are with the slab held still, so by the reduced mass the stretch of a bond to one of its atoms is too low, by up to about half where that atom is much the lighter.", "search": "The learned potential PET-MAD relaxed 112 starts, which were made by docking it at random sites. It then tried 96 changes to the lowest. Another learned potential relaxed 144 more starts. DFT relaxed 4 of the proposed structures.", "known_errors": ["Against 9 binding energies of H, O and small molecules on Ru, Rh and Ir, derived from measurements, the mean absolute error was 0.33 eV (29% of the mean size) in rev-vdW-DF2, 0.49 (43%) in r²SCAN+rVV10, 0.33 (29%) in optB88-vdW and 0.29 (25%) in RPBE. In rev-vdW-DF2, all of them were too strong. RPBE's error is mostly that of NH₃ and two alkanes, which it binds too weakly or not at all. In rev-vdW-DF2, 7 differences between them of over 0.2 eV (0.61 on average) were 25% off, and 100% had the right sign. So rev-vdW-DF2 missed our pass mark (0.2 eV and 25%, with differences under 50% off and 85% right in sign). Trends between faces are barely tested. No measured case had a halogen, a precursor or a large ligand, or was on Mo or a compound.", "In all 26 whole reactions that were checked against tabulated enthalpies (of metal halides, carbonyls and RuO₄), all four methods put the way from the gaseous precursor to the film too far uphill, by a mean 1.6 to 1.9 eV a molecule (47% to 57% of the mean size). Their spread doesn't show this error, and how it's shared among the steps is unknown.", "A random 75 early fragments were searched again, about three times as hard and from another seed. In rev-vdW-DF2 that found a state over 0.1 eV lower (3% of a mean formation energy) in 6 of them, by at most 0.8 eV. The larger ones among them had had about 50 to 65 starts on PET-MAD, where later ones have 112."], "formation_energy_eV": {"reaction": "Ni(solid) + 8 CH4(g) + 2 NH3(g) → Ni(iPr-amd)* + 10.5 H2(g)", "rev-vdW-DF2": 4.98, "r²SCAN+rVV10": 5.69, "optB88-vdW": 4.82, "RPBE": 8.54, "range": "3.72 eV, 62% of their mean size (0.87 eV without RPBE)", "signs": "agree"}, "in_rev-vdW-DF2": {"bonded": "Ni to 4 Ni and 3 Si; N to 1 Ni and 1 Si", "bonds_to_the_slab_Å": {"Ni1–Si(s)": [2.31, 2.34, 2.59], "Ni1–Ni(s)": [2.39, 2.51, 2.56, 2.74], "N18–Si(s)": [1.93], "N18–Ni(s)": [2.04]}, "own_bonds_Å": {"C2–C6": 1.51, "Ni1–N7": 1.93, "C6–N7": 1.31, "N7–C8": 1.48, "C8–C10": 1.54, "C8–C14": 1.52, "C6–N18": 1.41, "N18–C19": 1.51, "C19–C21": 1.53, "C19–C25": 1.52}, "bader_charge_e": -0.57, "bader_charges_e": {"Ni1": 0.06, "C2": 0.02, "C6": 0.95, "N7": -1.1, "C8": 0.34, "C10": -0.01, "C14": 0.02, "N18": -1.28, "C19": 0.29, "C21": 0.02, "C25": 0.0}, "work_function_eV": {"clean": 4.96, "with_it": 3.89}, "d_band_centre_of_the_bonded_atoms_when_clean_eV": -1.64, "largest_move_of_a_slab_atom_Å": 0.38, "wavenumbers_cm-1": "48 66 75 88 107 133 135 140 164 185 190 207 214 224 241 250 254 260 289 311 353 377 398 426 478 522 539 605 669 774 821 858 881 897 919 922 925 961 1002 1011 1085 1092 1117 1129 1135 1150 1225 1284 1294 1312 1325 1333 1349 1355 1362 1365 1401 1413 1421 1427 1428 1432 1439 1443 1447 1453 1519 2723 2766 2904 2930 2936 2938 2942 2966 2974 2998 3003 3008 3010 3010 3015 3015 3072", "poses_and_their_eV_above_it_on_the_structures_mesh": [["Ni to 4 Ni and 3 Si; N to 1 Ni and 1 Si", 0.0], ["Ni to 2 Ni and 2 Si; N to 1 Ni", 0.06], ["Ni to 3 Ni and 2 Si; N to 1 Ni (×2)", 0.11]], "structure_Å": "Ni1 0.00 0.00 0.39; C2 2.55 1.70 3.34; H3 2.06 2.68 3.41; H4 2.45 1.20 4.32; H5 3.61 1.87 3.14; C6 1.94 0.87 2.23; N7 0.65 0.73 2.05; C8 -0.26 1.43 3.00; H9 0.24 1.46 3.98; C10 -0.55 2.87 2.56; H11 -0.78 3.51 3.43; H12 0.34 3.34 2.06; H13 -1.42 2.92 1.88; C14 -1.54 0.62 3.16; H15 -2.08 0.55 2.20; H16 -1.33 -0.40 3.51; H17 -2.20 1.12 3.89; N18 2.83 0.22 1.35; C19 3.69 -0.83 2.01; H20 3.93 -1.51 1.18; C21 2.88 -1.66 3.02; H22 3.46 -2.55 3.29; H23 2.66 -1.10 3.94; H24 1.93 -1.99 2.57; C25 5.03 -0.36 2.57; H26 5.57 0.26 1.82; H27 4.94 0.25 3.48; H28 5.65 -1.24 2.81; Ni(s) -0.07 -0.23 -1.98; Ni(s) 1.28 1.76 -1.27; Si(s) -1.28 -2.16 -0.24; Si(s) 2.19 -0.24 -0.41; Si(s) -0.99 1.78 -0.69; Ni(s) 0.92 -2.13 -0.69; Ni(s) -2.24 -0.17 -0.72; Ni(s) 3.48 1.67 0.07"}, "run_times": ["a search for a fragment's poses with the learned potential PET-MAD (136 atoms): 1,769 s on 16 vCPUs (Intel Xeon).", "relaxations with a learned potential, and not DFT (136 atoms): 37 s on one shared H100.", "rev-vdW-DF2 relaxation of a slab, 5 runs (108 to 136 atoms): 70 to 1,803 s each on 16 vCPUs (AMD EPYC, Intel Xeon).", "rev-vdW-DF2 single point on a slab, with a search for lower electronic states, 4 runs (108 to 136 atoms): 65 to 838 s each on 16 vCPUs (AMD EPYC).", "r²SCAN+rVV10 single point on a slab, with a search for lower electronic states, 2 runs (108 to 136 atoms): 272 to 783 s each on 16 vCPUs (AMD EPYC, Intel Xeon).", "optB88-vdW single point on a slab, with a search for lower electronic states, 2 runs (108 to 136 atoms): 76 to 126 s each on 16 vCPUs (AMD EPYC, Intel Xeon).", "RPBE single point on a slab, with a search for lower electronic states, 2 runs (108 to 136 atoms): 64 to 70 s each on 16 vCPUs (AMD EPYC, Intel Xeon).", "rev-vdW-DF2 force constants of an adsorbate by finite differences in the DFT code, 5 runs (136 atoms): 881 to 1,526 s each on 16 vCPUs (AMD EPYC, Intel Xeon)."]}